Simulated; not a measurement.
{"formula": "Ca2ScSbO6", "space_group": "P2_1/c", "property": "point defect", "of": {"defect": "Zr on Sc's site"}, "method": {"name": "DD-RSH-CAM supercell at one k-point, with the atoms held where r²SCAN left them after a search in PBEsol, and corrected for its size", "program": "Our DFT code for the hybrid's energies, with VASP 6.6.1 for the search and the defect's orbitals, our DFT code for the band gap and the permittivities, and pydefect 0.10.1 for the correction", "known_error": "Seventeen donors' levels were 0.19 eV from measured ones on average, but the six deeper than 0.1 eV were 0.4 off and the worst 1.7. Those checks against measurement, and any on this hybrid's levels in the notes, took its energies from VASP, and weren't repeated with our DFT code's, which are used here."}, "notes": ["Charges from +1 to −1 were calculated, in a supercell of 80 atoms whose images lie 11.0 Å apart. There, at one mean-value k-point, away from Γ, VASP relaxed twelve defect structures with PBEsol, and then, with r²SCAN, the best at each charge that the defect held. A relaxation stops, often at its first step in the second functional, once it is predicted to gain under 4 meV more in the first or 8 meV in the second, and that gain is counted. One that runs out of steps may have up to 50 meV left. The size correction (after Kumagai and Oba) uses a static permittivity of 16 to 21 by axis.", "Where Zr has a partly filled d or f shell, its levels are less sure, since its structures and spins come from semilocal functionals, and a hybrid too can misplace such a shell.", "Each charge's spin was chosen at a k-point that splits degenerate levels, and in PBEsol unless another came close there, so a higher one may be the true one. Only the nearest neighbours are listed, so longer bonds may be left out.", "In our tests on nine oxides of Zn, Cd or main-group metals, DD-RSH-CAM's gap was always wider than the measured one, by 0.7 eV on average. So this gap may be too wide, and levels may lie nearer one edge or both than is given.", "The remaining notes are on the crystal's structure and ground state.", "The gap in r²SCAN is typically 20 to 30% too narrow, by our tests."], "caution": "Some of these results are doubtful; see the notes after them.", "values": {"host_band_gap_eV": 7.49, "stable_charges": [1, -1], "transition_levels": [{"charges": "+1/-1", "above_valence_band_eV": 6.12, "below_conduction_band_eV": 1.37}]}, "structure": {"cell": {"a": 5.49, "b": 5.643, "c": 9.582, "beta": 124.96}, "sites": [["Ca", "4e", 0.2624, 0.05, 0.7497], ["Sc", "2a", 0, 0, 0], ["Sb", "2d", 0.5, 0, 0.5], ["O", "4e", 0.1615, 0.0329, 0.2574], ["O", "4e", 0.2583, 0.6974, 0.049], ["O", "4e", 0.3582, 0.211, 0.0519]], "relaxed_in": "r²SCAN", "starting_structure": "a calculated one from the Materials Project"}, "ground_state": {"method": "r²SCAN", "program": "our DFT code", "energy_above_hull_meV_per_atom": 0, "magnetic_order": "none"}, "notes_on_the_results": {"notes": ["VASP then ran DD-RSH-CAM on four of the defect's structures and on the perfect cell, with the atoms held. Those are the states that were stable in r²SCAN or might become so, with any other spin that lay lowest in PBEsol but that neither of the two could hold, and the hybrid hasn't tested any other charge. The valence-band top is the perfect cell's highest level, moved by r²SCAN's step from its k-point to the true top, and the gap of 7.5 eV is DD-RSH-CAM's by our DFT code. These values leave out spin–orbit coupling, which hardly changes the ground state's gap. DD-RSH-CAM's share of exact exchange falls from 100% at short range to 26% at long range, which is the inverse of the crystal's electronic permittivity, and is half way between at 0.3 Å. Our DFT code then ran each of VASP's DD-RSH-CAM supercells again, with its own PAW files, starting from VASP's spins, and sought no other spin. The hybrid's energies and forces, the potentials for its size corrections and the perfect cell's levels are all our DFT code's. VASP's runs give only the shapes and heights of the defect's orbitals, which decide whether a state counts, and the atoms' shares of the spin.", "As the Fermi level rises through the gap, the defect's charge goes from +1 to −1. (+1/−1) lies 6.12 eV above the valence-band top and 1.37 eV below the conduction-band bottom. It takes more than one electron at once (negative U), and there the charge 0 lies 0.49 eV higher.", "Counting from the valence-band top, the study from r²SCAN's energies, in HSE06's gap of 5.8 eV, has (+1/0) at 4.87 eV; (0/−1) at 4.89 eV. That puts (+1/0) 0.91 eV and (0/−1) 0.89 eV below HSE06's conduction-band bottom. That study's energy at a charge of 0 isn't plain r²SCAN's, whose self-interaction tends to spread a carrier. The trapped electron's energy is taken from its orbital, as calculated in the same structure without that carrier. Not all of that study's levels are settled.", "At a charge of +1, it has 6 O at 2.09 Å, where Sc had 6 O at 2.10 Å. At a charge of −1, it has 6 O at 1.94 to 2.12 Å, where Sc had 6 O at 2.10 Å.", "At a charge of −1, DD-RSH-CAM leaves a force of 1.2 eV/Å, net of any in the perfect cell, on an atom, so that state might gain up to some tenths of an eV by relaxing. With self-interaction taken out, the study in r²SCAN traps an electron 0.91 eV from the conduction-band bottom, at a charge of 0. Methods can differ by half an eV or more on such a carrier, even on one structure."]}, "run_times": {"this_property": ["Our DFT code, r²SCAN DFPT permittivity and Born charges with their ground state (20 atoms, 36 k-points, further k-points of its own for the field's response): 17 s on 16 vCPUs (AMD EPYC).", "Our DFT code, RPA@r²SCAN dielectric matrix at one q-point with its ground state (20 atoms, 2 k-points, 1,015 empty bands, 150 eV screening cutoff): 20 s on 16 vCPUs (AMD EPYC).", "Our DFT code, DD-RSH-CAM single point (20 atoms, 24 k-points): 61 s on 16 vCPUs (AMD EPYC).", "Our DFT code, DD-RSH-CAM's screened stand-in single point with band energies (20 atoms, 24 k-points, bands at 1 k-point): 73 s on 16 vCPUs (AMD EPYC).", "Our DFT code, r²SCAN single point (20 atoms, 36 k-points): 13 s on 4 vCPUs (AMD EPYC).", "Our DFT code, HSE06 single point with band energies (20 atoms, 24 k-points, bands at 1 k-point): 56 s on 16 vCPUs (AMD EPYC).", "Our DFT code, r²SCAN single point with band energies (20 atoms, 72 k-points, bands at 4 k-points): 20 s on 4 vCPUs (AMD EPYC).", "Our DFT code, r²SCAN DFPT Γ-point phonons, permittivity and Born charges with their ground state (20 atoms, 36 k-points, further k-points of its own for the field's response): 42 s on 16 vCPUs (AMD EPYC).", "pydefect, finite-size charge corrections, 19 runs: 2 to 4 s each on 4 vCPUs, summing to 51 s.", "Our DFT code, DD-RSH-CAM single point of a supercell, 5 runs (80 atoms, 1 k-point): from 5.3 min to 25 min (spin-polarised) on 4 vCPUs (Intel Xeon), summing to 64 min.", "Its runs, timed or not, include those on the perfect crystal, and the semilocal search for the defect's structures."]}}